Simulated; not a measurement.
{"formula": "Rb2LiPBr6", "space_group": "Fm-3m", "property": "relaxed structure and formation energy", "method": {"name": "r²SCAN+rVV10", "program": "dft"}, "notes": ["A learned potential took the relaxation's first steps, and DFT finished it. No distortion of lower symmetry was looked for, except any that an order of spins or orbitals brings, so the crystal may be unstable against one.", "The hull is built from a list of measured and predicted phases of these elements, in the same method. Most of those were relaxed by a learned potential and then loosely by DFT, which in a few left the potential's cell as it was.", "Our list of phases has no other structure of this formula, so none was compared.", "The gap of a halide in r²SCAN+rVV10 is typically 25 to 35% too narrow, by our tests."], "structure": {"cell": {"a": 10.501}, "sites": [["Rb", "8c", 0.25, 0.25, 0.25], ["Li", "4a", 0, 0, 0], ["P", "4b", 0.5, 0.5, 0.5], ["Br", "24e", 0.256, 0, 0]], "relaxed_in": "r²SCAN+rVV10", "before_relaxation": {"source": "a calculated one from the Alexandria database", "space_group": "Fm-3m", "cell": {"a": 10.731}, "sites": [["Rb", "8c", 0.25, 0.25, 0.25], ["Li", "4a", 0, 0, 0], ["P", "4b", 0.5, 0.5, 0.5], ["Br", "24e", 0.2585, 0, 0]]}}, "values": {"formation_energy_eV_per_atom": -1.263, "energy_above_hull_meV_per_atom": 46, "cohesive_energy_eV_per_atom": 2.83, "band_gap_eV": 2.14, "gap_is_direct": false, "least_direct_gap_eV": 2.63, "density_g_per_cm3": 3.95, "volume_Å3_per_atom": 28.95, "magnetic_order": "none", "dimensions_of_bonding": 3, "is_polar": false, "nearest_neighbours_Å": {"P–Br": 2.56, "Li–Br": 2.69, "Rb–Br": 3.71}, "neighbours": {"Rb": "12 Br at 3.71 Å [RbBr₁₂ cuboctahedron]", "Li": "6 Br at 2.69 Å [LiBr₆ octahedron]", "P": "6 Br at 2.56 Å", "Br": "1 P at 2.56 Å, 1 Li at 2.69 Å and 4 Rb at 3.71 Å"}, "lowest_mixture_of_other_formulas": [{"formula": "Rb3P2Br9", "space_group": "P-3m1", "share_of_atoms": 0.7, "formation_energy_eV_per_atom": -1.089, "structure_is_from": "our own calculations"}, {"formula": "LiBr", "space_group": "Fm-3m", "share_of_atoms": 0.15, "formation_energy_eV_per_atom": -1.736, "structure_is_from": "the Materials Project"}, {"formula": "Rb2LiBr3", "space_group": "Pnma", "share_of_atoms": 0.15, "formation_energy_eV_per_atom": -1.908, "structure_is_from": "Alexandria"}], "energy_above_that_mixture_meV_per_atom": 46}, "notes_on_the_results": {"notes": ["Through its 6 Br, Li shares corners with 6 P. Through its 6 Br, P shares corners with 6 Li. That count leaves out Rb.", "The formation energy is relative to bcc Rb, bcc Li, black P (measured enthalpies usually start from red P or else from white P, which lies higher) and solid Br₂.", "No moments survive from a start with parallel spins.", "The band gap is indirect, from X to L. The least direct gap lies at L."], "on_the_method": {"known_error": "On compounds with a large volume per atom in our tests, it missed measured formation enthalpies by 0.06 eV per atom and volumes by 1.7% on average. Its competing phases and elements may have used any of our builds. Put on one zero, their energies agreed within 0.13 meV per atom in nine of ten, but about one magnetic run in fifty ended in another state."}}, "run_times": {"relaxation_and_ground_state": ["The learned potential PET-MAD, first guess at the structure, which DFT may not use (10 atoms): 15 s on 4 vCPUs (AMD EPYC).", "r²SCAN+rVV10 single point, 2 runs (10 atoms): 7 s (3×3×3 k-mesh, spin-polarised) and 7 s (5×5×5 k-mesh) on 4 vCPUs (Intel Xeon).", "r²SCAN+rVV10 relaxation (10 atoms, 3×3×3 k-mesh, 4 steps): 9 s on 4 vCPUs (Intel Xeon).", "r²SCAN+rVV10 single point with band energies, 2 runs (10 atoms, 3×3×3 k-mesh): 11 s (bands at 6 k-points) and 15 s (bands at 22 k-points) on 4 vCPUs (Intel Xeon).", "Together these used 4.3 vCPU-minutes."]}}